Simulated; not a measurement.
{"formula": "MnIrGa", "space_group": "Pnma", "property": "relaxed structure and formation energy", "method": {"name": "r²SCAN", "program": "our DFT code", "known_error": "On magnetic metals in our tests, it missed measured formation enthalpies by 0.08 eV per atom and volumes by 2% on average. Its competing phases and elements may have used any of our builds. Put on one zero, their energies agreed within 0.13 meV per atom in nine of ten, but about one magnetic run in fifty ended in another state."}, "notes": ["A learned potential took the relaxation's first steps, and DFT finished it. No distortion of lower symmetry was looked for, except any that an order of spins or orbitals brings, so the crystal may be unstable against one.", "The values with spin–orbit coupling rest on a further run, with no atom moved and the spins started along c. All the others leave it out. In our tests on six compounds, our DFT code and VASP differed by 0.01 eV per atom on average in the coupling's effect on the formation energy.", "The hull is built from a list of measured and predicted phases of these elements, in the same method. Most of those were relaxed by a learned potential and then loosely by DFT, which in a few left the potential's cell as it was.", "In our tests the cohesive energies of 22 transition metals missed by 0.4 eV per atom on average, and a compound carries its elements' errors in proportion.", "The states at the Fermi level are averaged over about 0.1 eV.", "The formation energy is relative to antiferromagnetic δ-Mn (lower in r²SCAN than its usual form), fcc Ir and α-Ga.", "Our list of phases has no other structure of this formula, so none was compared.", "A non-collinear magnetic order, of which none was calculated, may be lower.", "r²SCAN can give a metal moments that are too large, or that the real one lacks, and can choose the wrong order.", "r²SCAN's large moments on Mn made several metals' volumes over 5% too large in our tests."], "caution": "Some of these results are doubtful; see the notes after them.", "values": {"formation_energy_eV_per_atom": -0.473, "energy_above_hull_meV_per_atom": 0, "cohesive_energy_eV_per_atom": 4.87, "band_gap_eV": 0.0, "states_at_fermi_level_per_eV_per_atom": 0.33, "unenhanced_sommerfeld_coefficient_mJ_per_K2_per_mol_of_atoms": 0.77, "density_g_per_cm3": 12.41, "volume_Å3_per_atom": 14.13, "magnetic_order": "antiferromagnetic", "kind_of_order_is_decided_in_this_method": true, "net_moment_μB_per_formula_unit": 0.0, "formation_energy_with_spin_orbit_eV_per_atom": -0.46, "band_gap_with_spin_orbit_eV": 0.0, "states_at_fermi_level_with_spin_orbit_per_eV_per_atom": 0.34, "dimensions_of_bonding": 3, "is_polar": false, "nearest_neighbours_Å": {"Ir–Ga": 2.52, "Mn–Ga": 2.67}, "neighbours": {"Mn": "5 Ga (2 at 2.67, 1 at 2.70 and 2 at 2.78 Å), 5 Ir (1 at 2.68, 2 at 2.79 and 2 at 2.80 Å) and 2 Mn at 2.68 Å", "Ir": "5 Ga at 2.52 to 2.69 Å, 5 Mn (1 at 2.68, 2 at 2.79 and 2 at 2.80 Å) and 2 Ir at 3.07 Å", "Ga": "5 Ir at 2.52 to 2.69 Å and 5 Mn (2 at 2.67, 1 at 2.70 and 2 at 2.78 Å)"}, "shortest_distances_of_other_pairs_Å": {"Ga–Ga": 3.2}, "lowest_mixture_of_other_formulas": [{"formula": "MnIr2Ga4", "space_group": "R-3m", "share_of_atoms": 0.583, "formation_energy_eV_per_atom": -0.496, "structure_is_by_analogy": true}, {"formula": "Mn2Ir", "space_group": "Cmcm", "share_of_atoms": 0.25, "formation_energy_eV_per_atom": -0.408, "structure_is_from": "Alexandria"}, {"formula": "MnIr", "space_group": "P4/mmm", "share_of_atoms": 0.167, "formation_energy_eV_per_atom": -0.471, "structure_is_by_analogy": true}], "energy_above_that_mixture_meV_per_atom": -3}, "structure": {"cell": {"a": 5.356, "b": 4.078, "c": 7.764}, "sites": [["Mn", "4c", 0.0548, 0.25, 0.2415], ["Ir", "4c", 0.1839, 0.25, 0.575], ["Ga", "4c", 0.1862, 0.25, 0.9064]], "relaxed_in": "r²SCAN", "before_relaxation": {"source": "a calculated one from the Open Quantum Materials Database", "space_group": "Pnma", "cell": {"a": 5.312, "b": 4.111, "c": 7.754}, "sites": [["Mn", "4c", 0.0501, 0.25, 0.2364], ["Ir", "4c", 0.1845, 0.25, 0.569], ["Ga", "4c", 0.1877, 0.25, 0.8993]]}}, "notes_on_the_results": {"notes": ["In its magnetic order, a distortion strains the crystal by up to 1.1% and shifts atoms by up to 0.03 Å, which is averaged out in the structure that is given."]}, "run_times": {"relaxation_and_ground_state": ["The learned potential PET-OMat, first guess at the structure, which DFT may not use (12 atoms): 9 s on 4 vCPUs (AMD EPYC).", "Our DFT code, r²SCAN single point, 6 runs (12 atoms, spin-polarised): from 11 s (48 k-points) to 32 s (210 k-points, light settings) on 4 vCPUs, summing to 2.2 min.", "Our DFT code, r²SCAN single point, 16 runs (spin-polarised): from 10 s (12 atoms, 210 k-points, light settings) to 38 s (24 atoms, 288 k-points) on 16 vCPUs, summing to 4.8 min.", "Our DFT code, r²SCAN relaxation, 4 runs (spin-polarised): from 22 s (12 atoms, 240 k-points, 7 steps) to 60 s (24 atoms, 120 k-points, 8 steps) on 16 vCPUs (AMD EPYC), summing to 2.5 min.", "Our DFT code, r²SCAN single point with band energies (24 atoms, 288 k-points, bands at 172 k-points, spin-polarised): 1.7 min on 16 vCPUs (AMD EPYC).", "Our DFT code, r²SCAN single point with density of states (24 atoms, 70 k-points, 560-point k-mesh for the density of states, spin-polarised): 44 s on 16 vCPUs (AMD EPYC).", "Our DFT code, r²SCAN+SOC single point with density of states (24 atoms, 70 k-points, 560-point k-mesh for the density of states): 2.6 min on 16 vCPUs (AMD EPYC).", "Together these used 3.4 vCPU-hours."]}}